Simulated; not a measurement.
{"formula": "LaScSi", "space_group": "I4/mmm", "property": "electric field gradients and quadrupole couplings", "method": {"name": "r²SCAN", "program": "dft", "known_error": "In our tests on 74 crystals, none a known magnet or with a U, 83 quadrupole couplings lay typically 10% from the measured ones, but small ones can be far off, and in four salts with nearly degenerate d orbitals Fe's Mössbauer splittings were mostly 1.6 to 3 times too large."}, "notes": ["The gradients are for atoms at rest. Vzz is the tensor's principal value of largest size. A coupling is the size of eQVzz/h, for the isotope's tabulated quadrupole moment Q (Stone, IAEA, INDC(NDS)-0833, 2021).", "The gradients are those of the magnetic state, whose order, uneven filling of the orbitals or slight distortion can give a site a gradient or an asymmetry that the structure's symmetry forbids. Where it makes a site's atoms differ, the largest is given. An NQR line leaves out the hyperfine field of that order, which would split it.", "The remaining notes are on the crystal's structure and ground state.", "r²SCAN can give a metal moments that are too large, or that the real one lacks, and can choose the wrong order."], "caution": "Some of these results are doubtful; see the notes after them.", "values": {"sites": {"La": {"Vzz_1e21_V_per_m2": 1.36, "asymmetry": 0.0, "isotope": "139La", "quadrupole_coupling_size_MHz": 6.78, "highest_NQR_line_MHz": 1.45}, "Sc": {"Vzz_1e21_V_per_m2": 1.94, "asymmetry": 0.31, "Vzz_axis": "at right angles to c", "isotope": "45Sc", "quadrupole_coupling_size_MHz": 10.3, "highest_NQR_line_MHz": 2.2}, "Si": {"Vzz_1e21_V_per_m2": -0.18, "asymmetry": 0.0}}}, "structure": {"cell": {"a": 4.352, "c": 16.283}, "sites": [["La", "4e", 0, 0, 0.177], ["Sc", "4c", 0, 0.5, 0], ["Si", "4e", 0, 0, 0.3827]], "relaxed_in": "r²SCAN", "starting_structure": "a calculated one from the Materials Project"}, "ground_state": {"method": "r²SCAN", "program": "dft", "energy_above_hull_meV_per_atom": 0, "magnetic_order": "ferromagnetic"}, "notes_on_the_results": {"notes": ["At La and Si, a coarser mesh of k-points may change the gradient by up to a quarter, or by 0.04 × 10²¹ V/m² where it is small."]}, "run_times": {"this_property": ["r²SCAN single point with electric field gradients, 2 runs (6 atoms, spin-polarised): 28 s (1,600 k-points) and 39 s (2,700 k-points) on 16 vCPUs (AMD EPYC)."]}}